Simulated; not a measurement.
{"formula": "InP", "crystal": "InP", "space_group": "F-43m", "property": "how much a point defect lowers the lattice thermal conductivity", "of": {"defect": "Si on P's site", "site": "4c (0.25, 0.25, 0.25)", "charge": -1, "unpaired_electrons": 0, "guest's_distance_from_that_site_in_r²SCAN_Å": 0.0, "masses_amu": {"Si": 28.1, "P": 31.0}, "1e20_per_cm3_as_percent_of_the_atoms": 0.26}, "series": ["Defects on P's site in InP, at a charge of −1, as scatterers of heat", "Si on P's site in InP, at each charge, as a scatterer of heat", "Si on P's site in different crystals, at a charge of −1, as a scatterer of heat"], "method": {"programs": "VASP 6.6.1 for the forces, phono3py 4.13 for three-phonon scattering and the Boltzmann equation, FourPhonon 1.3 for four-phonon scattering, and our own scripts for the sum over the three lowest branches, isotope scattering (by Tamura's formula), relaxations, force constants and T-matrix", "steps": ["The defect's spin and starting structure were taken from a separate search of ours in VASP, among several structures. By that search's energies in r²SCAN+rVV10, set against HSE06's band edges, this is its stable charge for Fermi levels from 0.19 to 1.42 eV above the valence-band top, in a gap of 1.42 eV.", "It was relaxed in r²SCAN in supercells of 64 and 216 sites, and from r²SCAN's structure in HSE06 and in PBEsol in 64, each at that method's own lattice constants, in a uniform background charge. Since one k-point can distort a defect in the small supercell, r²SCAN relaxed it there with 4 symmetric ones, and the force that one alone then leaves was taken out of the other two methods' relaxations. Its distances and stretching constants are given for the large supercell in r²SCAN, and for the small one in the other two.", "In each of those, force constants were calculated for the guest and its first neighbours, and for any far-moved or spin-bearing atoms and their neighbours, by moves of ±0.02 Å, with symmetry used for equivalent atoms. In r²SCAN's small supercell that was done for the nearest 17 atoms, out to about the second neighbours, and every method takes the outer ones' part from there. HSE06 and PBEsol take the change from the small supercell to the large one from r²SCAN. Further out, to about 12 Å, the change in the force constants comes from the defect's strain and the pure crystal's third-order constants.", "Each phonon's rate of scattering is the T-matrix's, which holds to all orders for one defect in an endless crystal (after Mingo and others, 2010). It's averaged over the defect's orientations, multiplied by the concentration, and added to the phonon's other rates. A rate that is given for a frequency is a weighted mean over the phonons within about 12% of it, each scaled to it as the fourth power (or within about 20% and as the square, for the pure crystal's). So near a sharp resonance it can be far from the rate at that very frequency. Mass and bonds interfere, so their separate parts don't add up to the whole. A resonance here is a frequency at which one scattering channel's phase shift rises through an odd multiple of π/2, where that channel scatters as strongly as it can. It may be sharp or very broad, and is counted only if the shift goes on by at least 0.1π before it falls back. The shifts are found with the crystal's spectrum smoothed over about 0.2% of its highest frequency, so a resonance that needs a sharper feature of that spectrum, such as a flat band's edge, isn't counted. In 200 tests on coarser grids of frequencies and wavevectors, 96% gave the same result within 3%. In the others the lowest resonance moved by up to 60%, or was found on only one grid.", "The pure crystal was relaxed in each method, at 0 K and with no thermal expansion. HSE06's was relaxed in r²SCAN with the hybrid's change in the forces and stress added, as found in a supercell of 64 atoms.", "Its harmonic force constants come from moving each atom by ±0.02 Å, in r²SCAN in a supercell of 216 atoms. HSE06's and PBEsol's are those, plus the method's own difference from r²SCAN in 64 atoms. Each supercell has one k-point, away from Γ, and a cutoff of 420 eV. The host's In has its d shell in the PAW core. The dipoles' long-range part has VASP's Born charges in PBEsol, and the electronic permittivity in r²SCAN from our DFT code. It's multiplied by 1.01 in HSE06 and 0.87 in PBEsol, as fitted to their distant force constants.", "Its third- and fourth-order constants were fitted to the forces in small, randomly shaken supercells, in r²SCAN and in PBEsol. HSE06 has no fit of its own. It takes r²SCAN's, with the third order multiplied by 1.04, the ratio of the two methods' cubic forces in one shaken supercell.", "The conductivity is the lattice's alone, with three-phonon, four-phonon and natural isotope scattering, and is a mean over directions unless one is named. Relaxation times were summed over a mesh of 29,791 wavevectors, except in the three lowest branches, which our own script summed over 6,000 distinct ones that crowd towards Γ. There the three- and four-phonon rates are interpolated, with the three-phonon ones near Γ calculated on meshes two and four times as fine. For longer waves than were calculated, both are taken to fall as the square of the frequency. What the full solution of the Boltzmann equation adds to the relaxation times' result was taken from a mesh of 9,261 wavevectors, and the tunnelling between branches was added."], "known_error": "This method missed our pass mark against measurements at 300 K. For 11 impurities that give few free carriers, r²SCAN's added thermal resistivity is typically off by a factor of 1.6, either way, where the mark was 1.5. The worst three are off by 2.5 to 3, and the conductivity itself typically by 22%. Of 21 pairs of their samples that differ clearly, 15 are in the right order. A twelfth impurity gave no result. It's much worse for dopants that give free carriers. For five in Si, 3C-SiC and GaN, the measured added resistivity is typically four times r²SCAN's, and can be far more, probably because the carriers' own scattering is left out. So these values aren't those of a crystal with that many free carriers. The change in the force constants is cut off beyond the nearest atoms, in every method alike. Against r²SCAN's own forces for a frozen sound wave, on ten dopants, that put the bonds' part of the scattering off by about 10% in the middle of the acoustic band, and by a typical factor of 1.5 (2.7 at worst) at the lowest frequencies tested, either way. Against published calculations of 12 defects, r²SCAN's added resistivity is within 40% for nine. For three shallow dopants it's about two to four times smaller than theirs, which we haven't explained."}, "results": {"r²SCAN": {"mean_conductivity_at_300_K_without_free_carriers_W_per_m_K": {"pure": 63.4, "1e17 per cm³": 63.4, "1e18 per cm³": 63.2, "1e19 per cm³": 61.2, "1e20 per cm³": 49.1, "1e21 per cm³": 26.8}, "defects_per_cm3_that_lower_it_by": {"a tenth": 3.3e+19, "half": 5.7e+20}, "with_1e20_defects_per_cm3": {"fall_at_300_K_percent": 23, "added_thermal_resistivity_at_300_K_m_K_per_kW": 4.6, "conductivity_at_300_K_with_part_of_the_scattering_W_per_m_K": {"the change of mass alone": 63.3, "the change of the bonds alone": 48.9}, "other_conductivities_W_per_m_K": {"at 200 K": {"pure": 114, "with_defects": 76.3}, "at 400 K": {"pure": 41.8, "with_defects": 35.1}, "at 600 K": {"pure": 23.1, "with_defects": 21.1}, "with boundaries that limit free paths to 20 nm, at 300 K": {"pure": 5.05, "with_defects": 4.62}, "with boundaries that limit free paths to 100 nm, at 300 K": {"pure": 14.2, "with_defects": 12.1}, "with boundaries that limit free paths to 1000 nm, at 300 K": {"pure": 36.9, "with_defects": 29.2}}, "below_which_half_of_the_heat_is_carried_by_relaxation_times_at_300_K": {"frequency_THz": {"pure": 1.5}, "free_path_nm": {"pure": 620}}, "mean_scattering_rates_of_phonons_at_300_K_per_ns": {"0.5 THz": {"by_the_defects": 0.0044, "by_their_mass_alone": 3.2e-05, "by_their_bonds_alone": 0.0043, "in_the_pure_crystal": 1.2}, "1 THz": {"by_the_defects": 0.11, "by_their_mass_alone": 0.00065, "by_their_bonds_alone": 0.11, "in_the_pure_crystal": 5.0}, "1.5 THz": {"by_the_defects": 2.5, "by_their_mass_alone": 0.0058, "by_their_bonds_alone": 2.6, "in_the_pure_crystal": 5.9}, "2 THz": {"by_the_defects": 20, "by_their_mass_alone": 0.028, "by_their_bonds_alone": 21, "in_the_pure_crystal": 20}}}, "lowest_resonance": "none up to 3.2 THz, below which over 90% of the pure crystal's heat is carried", "the_guest's_neighbours": [{"to": "4 In", "distance_Å": 2.55, "stretching_constant_eV_per_Å2": 7.3}], "P's_neighbours_in_the_pure_crystal": [{"to": "4 In", "distance_Å": 2.58, "stretching_constant_eV_per_Å2": 5.6}], "principal_stiffnesses_against_moving_that_atom_alone_eV_per_Å2": {"Si": [11.6, 11.6, 11.6], "P in the pure crystal": [10.5, 10.5, 10.5]}}, "HSE06": {"mean_conductivity_at_300_K_without_free_carriers_W_per_m_K": {"pure": 70.2, "1e17 per cm³": 70.1, "1e18 per cm³": 69.9, "1e19 per cm³": 67.8, "1e20 per cm³": 54.7, "1e21 per cm³": 29.9}, "defects_per_cm3_that_lower_it_by": {"a tenth": 3.4e+19, "half": 5.9e+20}, "with_1e20_defects_per_cm3": {"fall_at_300_K_percent": 22, "added_thermal_resistivity_at_300_K_m_K_per_kW": 4.0, "conductivity_at_300_K_with_part_of_the_scattering_W_per_m_K": {"the change of mass alone": 70.0, "the change of the bonds alone": 54.5}, "other_conductivities_W_per_m_K": {"at 200 K": {"pure": 124, "with_defects": 84.4}, "at 400 K": {"pure": 46.4, "with_defects": 39.1}, "at 600 K": {"pure": 26.5, "with_defects": 24.0}, "with boundaries that limit free paths to 20 nm, at 300 K": {"pure": 5.17, "with_defects": 4.73}, "with boundaries that limit free paths to 100 nm, at 300 K": {"pure": 14.8, "with_defects": 12.7}, "with boundaries that limit free paths to 1000 nm, at 300 K": {"pure": 39.8, "with_defects": 31.8}}, "below_which_half_of_the_heat_is_carried_by_relaxation_times_at_300_K": {"frequency_THz": {"pure": 1.6}, "free_path_nm": {"pure": 690}}, "mean_scattering_rates_of_phonons_at_300_K_per_ns": {"0.5 THz": {"by_the_defects": 0.0039, "by_their_mass_alone": 2.8e-05, "by_their_bonds_alone": 0.0039, "in_the_pure_crystal": 1.1}, "1 THz": {"by_the_defects": 0.09, "by_their_mass_alone": 0.00056, "by_their_bonds_alone": 0.092, "in_the_pure_crystal": 4.9}, "1.5 THz": {"by_the_defects": 1.6, "by_their_mass_alone": 0.0044, "by_their_bonds_alone": 1.6, "in_the_pure_crystal": 4.6}, "2 THz": {"by_the_defects": 18, "by_their_mass_alone": 0.024, "by_their_bonds_alone": 18, "in_the_pure_crystal": 17}}}, "lowest_resonance": "none up to 3.5 THz, below which over 90% of the pure crystal's heat is carried", "the_guest's_neighbours": [{"to": "4 In", "distance_Å": 2.54, "stretching_constant_eV_per_Å2": 7.5}], "P's_neighbours_in_the_pure_crystal": [{"to": "4 In", "distance_Å": 2.56, "stretching_constant_eV_per_Å2": 5.8}], "principal_stiffnesses_against_moving_that_atom_alone_eV_per_Å2": {"Si": [12.0, 12.0, 12.0], "P in the pure crystal": [10.9, 10.9, 10.9]}}, "PBEsol": {"mean_conductivity_at_300_K_without_free_carriers_W_per_m_K": {"pure": 52.4, "1e17 per cm³": 52.4, "1e18 per cm³": 52.2, "1e19 per cm³": 50.4, "1e20 per cm³": 39.8, "1e21 per cm³": 21.9}, "defects_per_cm3_that_lower_it_by": {"a tenth": 2.9e+19, "half": 5.4e+20}, "with_1e20_defects_per_cm3": {"fall_at_300_K_percent": 24, "added_thermal_resistivity_at_300_K_m_K_per_kW": 6.0, "conductivity_at_300_K_with_part_of_the_scattering_W_per_m_K": {"the change of mass alone": 52.4, "the change of the bonds alone": 39.7}, "other_conductivities_W_per_m_K": {"at 200 K": {"pure": 97.6, "with_defects": 62.8}, "at 400 K": {"pure": 34.2, "with_defects": 28.4}, "at 600 K": {"pure": 18.5, "with_defects": 16.8}, "with boundaries that limit free paths to 20 nm, at 300 K": {"pure": 4.65, "with_defects": 4.2}, "with boundaries that limit free paths to 100 nm, at 300 K": {"pure": 12.4, "with_defects": 10.3}, "with boundaries that limit free paths to 1000 nm, at 300 K": {"pure": 30.6, "with_defects": 23.7}}, "below_which_half_of_the_heat_is_carried_by_relaxation_times_at_300_K": {"frequency_THz": {"pure": 1.4}, "free_path_nm": {"pure": 630}}, "mean_scattering_rates_of_phonons_at_300_K_per_ns": {"0.5 THz": {"by_the_defects": 0.0077, "by_their_mass_alone": 3.7e-05, "by_their_bonds_alone": 0.0077, "in_the_pure_crystal": 1.5}, "1 THz": {"by_the_defects": 0.22, "by_their_mass_alone": 0.00081, "by_their_bonds_alone": 0.22, "in_the_pure_crystal": 4.5}, "1.5 THz": {"by_the_defects": 7.7, "by_their_mass_alone": 0.0089, "by_their_bonds_alone": 7.9, "in_the_pure_crystal": 9.6}, "2 THz": {"by_the_defects": 23, "by_their_mass_alone": 0.03, "by_their_bonds_alone": 24, "in_the_pure_crystal": 27}}}, "lowest_resonance": "none up to 2.9 THz, below which over 90% of the pure crystal's heat is carried", "the_guest's_neighbours": [{"to": "4 In", "distance_Å": 2.54, "stretching_constant_eV_per_Å2": 7.2}], "P's_neighbours_in_the_pure_crystal": [{"to": "4 In", "distance_Å": 2.57, "stretching_constant_eV_per_Å2": 5.6}], "principal_stiffnesses_against_moving_that_atom_alone_eV_per_Å2": {"Si": [11.1, 11.1, 11.1], "P in the pure crystal": [10.2, 10.2, 10.2]}}}, "agreement": "At 300 K, 1e20 of these defects per cm³ lower the mean conductivity by 23% in r²SCAN, 22% in HSE06 and 24% in PBEsol. So the methods roughly agree on the added resistivity, whose largest value is 1.50 times the smallest. Beside that of the P that it replaces, the guest's mean stiffness is 11% higher in r²SCAN, 10% higher in HSE06 and 9% higher in PBEsol. In every method the change of the bonds alone scatters more than that of mass. None of them has a resonance in the range that was searched.", "structure": {"host": {"cell_in_Å": {"r²SCAN": {"a": 5.947}, "HSE06": {"a": 5.922}, "PBEsol": {"a": 5.932}}, "sites_in_r²SCAN": [["In", "4a", 0.0, 0.0, 0.0], ["P", "4c", 0.25, 0.25, 0.25]], "starting_structure": "a measured one from the Crystallography Open Database"}, "the_guest's_place_in_r²SCAN_as_fractions_of_the_cell": [0.25, 0.25, 0.25], "nearby_atoms_in_r²SCAN_in_Å_from_the_guest_with_x_along_a_and_y_in_the_plane_of_a_and_b": [["Si", 0.0, 0.0, 0.0], ["In", -1.47, -1.47, -1.48], ["In", 1.47, 1.47, -1.47], ["In", 1.47, -1.47, 1.47], ["In", -1.47, 1.48, 1.47], ["P", -2.99, -2.99, -0.02], ["P", 0.02, -2.99, 2.99], ["P", -2.99, 0.02, 2.99], ["P", 2.99, 2.99, -0.01], ["P", -2.99, -0.01, -2.99], ["P", 0.01, 2.99, -2.99], ["P", 2.99, -0.01, 2.99], ["P", 2.99, -2.99, 0.01], ["P", -0.01, -2.99, -2.99], ["P", 2.99, 0.01, -2.99], ["P", -2.99, 2.99, 0.01], ["P", -0.01, 2.99, 2.99]]}, "notes": {"on all the methods": ["These values are for this defect alone, spread at random, with no clusters or precipitates. The higher concentrations may be far more than the crystal can dissolve.", "A charged defect comes with free carriers or with other defects that balance its charge, and their own scattering is left out, as is any heat that carriers conduct. For a shallow dopant, the free carriers can scatter more than the dopant does.", "The charge's pull on the ions is included only within the supercell. In 16 tests in r²SCAN, carrying it on to 11 Å by Coulomb's law typically raised the added resistivity by about 10% (from −4 to +21%), so it's probably a little low here, unless other charges screen that pull. The rates at the lowest frequencies typically rose by half, and at most nearly threefold, while some others fell. In 56 more tests it moved the lowest resonance by over 10% in about a tenth, and at most by a factor of two.", "Spin–orbit coupling is left out.", "In r²SCAN, the added resistivity at 1e20 per cm³ changes by 1.2% without the finest mesh of wavevectors, by relaxation times, and by 24% if the second neighbours' own force constants come from the strain alone. So the change in the bonds reaches far, and some of it probably lies beyond the atoms that were moved.", "The pure crystal's own force constants and scattering rates were calculated once beforehand, in 161 core-hours, which the runs below leave out.", "VASP prints its BRMIX warning once in a charged cell's first, rough run, since that starts from neutral atoms' density. That one is harmless."]}, "run_times": ["r²SCAN relaxation in VASP, 2 runs (64 to 216 atoms): 262 to 625 s each on 32 vCPUs (AMD EPYC, Intel Xeon).", "r²SCAN relaxation in VASP (64 atoms): 64 s on 16 vCPUs (AMD EPYC).", "r²SCAN force constants in VASP (64 atoms): 666 s on 16 vCPUs (AMD EPYC).", "the change in the force constants, and the supercell's stability, 4 runs: 1 to 2 s each on 4 vCPUs (AMD EPYC).", "r²SCAN force constants in VASP, 2 runs (216 atoms): 1,120 to 2,010 s each on 32 vCPUs (AMD EPYC).", "the T-matrix, and the Boltzmann equation in phono3py, 3 runs: 367 to 389 s each on 16 vCPUs (AMD EPYC).", "the scattering's phase shifts, for any resonances, 3 runs: 59 to 96 s each on 16 vCPUs (AMD EPYC).", "HSE06 relaxation in VASP (64 atoms): 368 s on 16 vCPUs (AMD EPYC).", "HSE06 force constants in VASP (64 atoms): 1,299 s on 16 vCPUs (Intel Xeon).", "PBEsol relaxation in VASP (64 atoms): 40 s on 16 vCPUs (AMD EPYC).", "PBEsol force constants in VASP (64 atoms): 178 s on 16 vCPUs (Intel Xeon)."]}